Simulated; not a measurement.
{"material": "amorphous SiO₂/largely crystalline HfO₂ with an oxide layer of 75% Sm and 25% Ti", "family": "dipole layers between amorphous silica and largely crystalline hafnia", "design": {"dopant": "Ti", "codopant": "Sm", "share": 75}, "added_cations_1e14_per_cm2": {"Sm": 5.44, "Ti": 1.81}, "method": "Learned potentials made this structure. NEP89 quenched the two films, and PET-MAD relaxed them, and then, with every mass set to 25 u, melted the middle of the stack at 5000 K, held it at 3200 K for 4.5 ps, cooled it to 1400 K in 9 ps and then to 100 K, and relaxed it. r²SCAN in our DFT code at 500 eV (PAW, Γ point, dipole correction) then relaxed it for up to 12 steps, towards 0.12 eV/Å. Atoms tagged 0 stayed where the potentials put them, and those tagged 2 moved as one body. The undoped stacks' and crystalline oxides' values were calculated beforehand in our DFT code, with the same PAW files. A threshold shift is the vacuum step of a blank, which is the same stack with a layer of HfO₂, less this stack's. The learned potential is poor for open 4f shells, so it melted Y in place of Sm, and only the DFT relaxation tells the two apart. There Sm is trivalent, with its 4f electrons held in the core, so their levels are left out of the gap.", "check_against_measurements": "This method missed its check: for six elements, differences between mean shifts were 0.32 V off, where 0.25 was allowed and predicting no change gives 0.44. That supports a large change's direction, and not its size. The other quantities are unchecked. No measured shift was compared for Sm. Measured with Ti alone, in other stacks: about +0.25 V for 1 nm of its oxide (Maeng et al., Applied Physics Letters 96, 082905, 2010).", "limits": "There is no silicon channel, gate metal or fixed charge, and the layer was put at the interface by hand. The potentials have no explicit long-range electrostatics. PET-MAD's energies favour large dipoles more than r²SCAN's do, so it probably exaggerates differences between layers. The slab's free faces can set its gap. The melt's height is fixed by an assumed volume for each oxide, which the added thickness mostly repeats.", "note": "This is one small glass. Its step scatters from glass to glass by 0.6 to 1.2 V, depending on the layer, so only the mean of many is a prediction. A state's shares are as our DFT code divides it among the atoms, and another division would give other shares.", "caution": "Some of these results are doubtful; see the notes after them.", "zero_of_the_shifts": "The blank only adds HfO₂ to HfO₂, which should shift nothing, yet its vacuum step lies 0.26 ± 0.05 V from that of the stack with no layer, for an unknown cause. So the zero of these shifts is unsure by about that much, and those from the blank were mostly more negative than the measured ones.", "threshold_shift_of_all_cells_V": {"mean": -0.375, "standard_error": 0.073, "cells": 128, "mean_from_the_stack_with_no_layer": -0.11}, "r2SCAN": {"vacuum_step_hafnia_less_silica_eV": -1.852, "slab_gap_eV": 3.859, "highest_filled_state_shares": {"O": 0.95, "Si": 0.02, "Hf": 0.01, "Sm": 0.01, "Ti": 0.0}, "lowest_empty_state_shares": {"O": 0.2, "Si": 0.0, "Hf": 0.04, "Sm": 0.01, "Ti": 0.74}, "threshold_shift_V": 0.226, "largest_force_left_eV_per_angstrom": 0.061, "dopants": {"Sm": {"effective_coordination_number": 5.29, "oxygen_bond_angstrom": 2.31, "share_of_its_oxygens_on_Si": 0.38, "share_of_its_oxygens_on_Hf": 0.72}, "Ti": {"effective_coordination_number": 4.64, "oxygen_bond_angstrom": 1.888, "share_of_its_oxygens_on_Si": 0.5, "share_of_its_oxygens_on_Hf": 0.5}}, "Si_O_Si_bridges": 39, "oxygens_on_one_Si": 19, "O_O_bonds": 0}, "structure_from_the_learned_potentials": {"cell_angstrom": [10.5, 10.5, 29.0], "elements": "O Si O O O O O O O O O O O Si Si Si O O Si Si O O O O Si Si O Si Si O Si O Si O O O O Si O Si Si O O O Si O O O O O Si O O O O O O O Si O Si O Si O O Si Si Si Si O O O O Hf O O O Hf O O O Hf O O Hf O O Hf Hf O O Hf O O O O Hf O O O O Hf Hf O Hf O Hf Hf O Hf O O O Hf O O Hf O O Hf O O O Hf Hf O Hf O O O O Hf Hf O O Hf O O O O O Hf O O O Sm O O O Sm O Ti O O Sm Ti O Sm O O O Sm Sm O O", "tags": "100110001110111100110010000011100110110001111101011010011110000111001100121121222111221122211111122121222221211212221121221121112212211221112221111111111111111111111", "positions_angstrom": [[8.457, 3.84, 16.439], [8.002, 7.991, 5.97], [7.133, 3.147, 7.341], [7.841, 6.698, 9.452], [1.16, 4.955, 10.257], [8.863, 3.274, 5.433], [6.727, 7.056, 5.583], [1.797, 2.548, 8.42], [10.48, 4.599, 12.526], [6.924, 2.189, 9.768], [6.078, 5.276, 10.413], [3.029, 1.208, 6.506], [0.526, 7.314, 20.231], [3.178, 8.149, 11.628], [10.04, 5.299, 13.915], [10.0, 3.377, 16.269], [7.755, 9.486, 5.308], [6.931, 1.698, 5.084], [6.23, 2.291, 11.252], [1.123, 3.371, 18.969], [6.109, 5.636, 7.716], [7.339, 0.576, 7.445], [0.214, 4.385, 15.172], [2.779, 5.827, 8.322], [5.842, 5.8, 6.129], [6.678, 1.872, 8.211], [9.803, 2.257, 7.889], [6.895, 0.259, 5.886], [4.844, 9.082, 9.413], [8.553, 1.778, 18.036], [0.743, 3.803, 11.344], [10.271, 7.116, 8.101], [10.006, 3.238, 6.57], [0.287, 3.76, 17.626], [8.46, 0.307, 10.792], [5.298, 10.439, 5.888], [6.806, 3.353, 12.323], [7.06, 10.14, 11.233], [10.113, 4.796, 7.016], [2.876, 5.554, 6.722], [8.895, 7.682, 8.76], [6.291, 9.663, 9.881], [6.159, 0.806, 11.883], [3.814, 9.373, 10.676], [7.141, 9.186, 14.039], [10.284, 2.905, 10.358], [8.03, 8.326, 7.555], [3.564, 5.167, 10.936], [1.516, 6.285, 6.137], [5.631, 7.067, 18.056], [9.896, 10.112, 10.549], [4.183, 9.732, 8.054], [4.698, 2.837, 11.143], [0.881, 2.665, 5.921], [4.234, 6.1, 5.998], [9.496, 8.705, 9.86], [2.062, 1.96, 18.154], [0.154, 10.035, 11.964], [2.472, 5.806, 9.929], [3.01, 3.944, 6.529], [10.464, 6.344, 6.677], [6.355, 4.455, 5.314], [4.367, 0.51, 7.092], [0.872, 9.01, 16.323], [0.4, 0.509, 9.589], [6.284, 6.288, 9.192], [2.219, 2.569, 6.84], [7.271, 3.165, 5.728], [0.348, 2.076, 9.097], [5.166, 7.5, 9.235], [9.401, 7.14, 5.671], [5.075, 1.674, 7.994], [3.947, 6.864, 20.17], [9.204, 10.054, 23.488], [5.068, 9.453, 19.056], [2.402, 9.643, 18.497], [5.704, 8.591, 22.094], [9.036, 0.715, 19.692], [2.204, 0.814, 21.908], [2.204, 3.339, 22.096], [7.454, 0.848, 23.864], [9.25, 5.992, 19.774], [2.976, 4.427, 16.305], [4.392, 7.41, 12.415], [7.453, 7.472, 22.384], [3.952, 6.098, 23.855], [10.186, 1.805, 15.88], [4.075, 3.33, 17.41], [2.204, 10.056, 23.489], [3.955, 8.906, 23.915], [9.202, 0.808, 21.905], [5.752, 0.691, 19.774], [0.327, 10.118, 19.855], [0.384, 4.73, 19.841], [2.079, 7.067, 18.049], [5.874, 10.169, 14.364], [8.576, 0.557, 16.301], [3.954, 0.848, 23.859], [2.204, 8.589, 22.097], [7.518, 10.005, 19.914], [5.704, 6.065, 21.903], [5.798, 5.917, 19.703], [3.954, 2.223, 22.389], [9.204, 3.334, 22.099], [5.704, 4.807, 23.485], [7.451, 3.658, 23.914], [3.952, 7.474, 22.386], [2.124, 0.686, 19.768], [7.453, 8.906, 23.911], [4.936, 6.928, 14.238], [4.07, 1.774, 15.975], [0.455, 3.655, 23.914], [7.474, 7.146, 20.252], [5.705, 10.057, 23.488], [9.205, 8.585, 22.096], [0.451, 6.096, 23.864], [0.438, 8.671, 18.31], [5.664, 1.727, 18.047], [9.207, 6.058, 21.903], [3.961, 8.324, 17.786], [2.198, 6.062, 21.905], [3.954, 3.657, 23.914], [5.259, 4.179, 19.003], [2.114, 6.018, 19.817], [0.453, 7.469, 22.389], [5.833, 3.967, 16.535], [7.106, 3.283, 17.996], [9.398, 7.234, 18.213], [0.454, 8.905, 23.916], [7.453, 6.099, 23.856], [3.922, 1.544, 20.276], [2.203, 4.806, 23.487], [7.453, 2.221, 22.39], [3.662, 7.174, 15.726], [6.851, 10.009, 16.873], [0.454, 2.22, 22.388], [5.704, 3.34, 22.094], [9.292, 9.871, 17.899], [7.398, 2.057, 20.267], [2.585, 4.182, 19.05], [5.706, 0.814, 21.907], [9.204, 4.806, 23.488], [0.452, 0.846, 23.86], [4.114, 9.744, 16.437], [6.681, 7.734, 14.614], [2.215, 0.501, 16.256], [7.293, 9.041, 12.403], [1.792, 2.739, 11.93], [8.47, 5.296, 14.069], [0.4, 8.991, 14.031], [0.578, 2.21, 20.104], [5.05, 4.564, 11.715], [2.291, 8.841, 12.749], [1.611, 0.364, 14.238], [6.98, 3.841, 14.57], [5.528, 0.535, 15.968], [7.742, 4.836, 19.17], [1.774, 6.066, 16.016], [5.21, 5.062, 13.635], [2.336, 7.314, 10.52], [8.611, 9.672, 14.652], [7.391, 8.506, 18.348], [2.113, 0.655, 12.224], [0.368, 6.698, 14.218], [7.088, 1.695, 15.545]]}, "structure_after_r2SCAN": {"cell_angstrom": [10.5, 10.5, 29.0], "elements": "O Si O O O O O O O O O O O Si Si Si O O Si Si O O O O Si Si O Si Si O Si O Si O O O O Si O Si Si O O O Si O O O O O Si O O O O O O O Si O Si O Si O O Si Si Si Si O O O O Hf O O O Hf O O O Hf O O Hf O O Hf Hf O O Hf O O O O Hf O O O O Hf Hf O Hf O Hf Hf O Hf O O O Hf O O Hf O O Hf O O O Hf Hf O Hf O O O O Hf Hf O O Hf O O O O O Hf O O O Sm O O O Sm O Ti O O Sm Ti O Sm O O O Sm Sm O O", "tags": "100110001110111100110010000011100110110001111101011010011110000111001100121121222111221122211111122121222221211212221121221121112212211221112221111111111111111111111", "positions_angstrom": [[8.559, 3.774, 16.345], [8.002, 7.991, 5.97], [7.133, 3.147, 7.341], [7.839, 6.698, 9.46], [1.088, 4.979, 10.18], [8.863, 3.274, 5.433], [6.727, 7.056, 5.583], [1.797, 2.548, 8.42], [10.317, 4.561, 12.369], [6.931, 2.194, 9.752], [6.026, 5.239, 10.37], [3.029, 1.208, 6.506], [0.608, 7.235, 20.062], [3.245, 8.146, 11.541], [10.03, 5.297, 13.765], [10.089, 3.324, 16.105], [7.755, 9.486, 5.308], [6.931, 1.698, 5.084], [6.204, 2.264, 11.208], [1.224, 3.315, 18.788], [6.109, 5.636, 7.716], [7.339, 0.576, 7.445], [0.221, 4.311, 14.954], [2.779, 5.827, 8.322], [5.842, 5.8, 6.129], [6.678, 1.872, 8.211], [9.803, 2.257, 7.889], [6.895, 0.259, 5.886], [4.891, 9.085, 9.373], [8.673, 1.714, 17.874], [0.713, 3.812, 11.267], [10.271, 7.116, 8.101], [10.006, 3.238, 6.57], [0.461, 3.748, 17.4], [8.524, 0.331, 10.722], [5.298, 10.439, 5.888], [6.775, 3.359, 12.226], [7.126, 10.142, 11.138], [10.113, 4.796, 7.016], [2.876, 5.554, 6.722], [8.895, 7.682, 8.76], [6.338, 9.69, 9.791], [6.211, 0.777, 11.825], [3.857, 9.4, 10.623], [7.19, 9.156, 13.9], [10.312, 2.811, 10.342], [8.03, 8.326, 7.555], [3.493, 5.123, 10.91], [1.516, 6.285, 6.137], [5.652, 6.932, 17.858], [9.949, 10.116, 10.456], [4.183, 9.732, 8.054], [4.651, 2.754, 11.127], [0.881, 2.665, 5.921], [4.234, 6.1, 5.998], [9.5, 8.688, 9.86], [2.142, 1.937, 18.014], [0.277, 10.069, 11.815], [2.43, 5.804, 9.902], [3.01, 3.944, 6.529], [10.464, 6.344, 6.677], [6.355, 4.455, 5.314], [4.367, 0.51, 7.092], [0.982, 8.921, 16.165], [0.432, 0.456, 9.438], [6.288, 6.283, 9.185], [2.219, 2.569, 6.84], [7.271, 3.165, 5.728], [0.364, 2.038, 9.054], [5.187, 7.504, 9.229], [9.401, 7.14, 5.671], [5.075, 1.674, 7.994], [4.034, 6.797, 20.012], [9.29, 9.958, 23.295], [5.183, 9.354, 18.846], [2.501, 9.586, 18.342], [5.79, 8.494, 21.902], [9.13, 0.618, 19.503], [2.29, 0.717, 21.715], [2.291, 3.242, 21.903], [7.541, 0.751, 23.671], [9.346, 5.922, 19.587], [3.108, 4.349, 16.137], [4.496, 7.396, 12.245], [7.539, 7.375, 22.191], [4.038, 6.002, 23.663], [10.299, 1.754, 15.731], [4.175, 3.287, 17.299], [2.291, 9.959, 23.296], [4.041, 8.81, 23.723], [9.288, 0.711, 21.712], [5.841, 0.578, 19.582], [0.418, 10.049, 19.683], [0.469, 4.657, 19.643], [2.183, 7.031, 17.91], [5.925, 10.13, 14.21], [8.655, 0.533, 16.129], [4.04, 0.752, 23.666], [2.29, 8.492, 21.904], [7.615, 9.918, 19.711], [5.791, 5.968, 21.71], [5.88, 5.84, 19.532], [4.04, 2.127, 22.196], [9.29, 3.237, 21.907], [5.79, 4.711, 23.292], [7.537, 3.561, 23.722], [4.039, 7.378, 22.193], [2.209, 0.622, 19.595], [7.539, 8.809, 23.718], [4.983, 6.959, 14.089], [4.187, 1.77, 15.82], [0.542, 3.558, 23.722], [7.567, 7.063, 20.066], [5.791, 9.96, 23.295], [9.292, 8.488, 21.904], [0.538, 6.0, 23.672], [0.541, 8.61, 18.14], [5.749, 1.642, 17.872], [9.294, 5.961, 21.711], [4.028, 8.257, 17.582], [2.284, 5.966, 21.713], [4.041, 3.561, 23.721], [5.352, 4.072, 18.926], [2.209, 5.96, 19.642], [0.54, 7.372, 22.197], [5.927, 3.939, 16.485], [7.206, 3.194, 17.903], [9.557, 7.123, 18.002], [0.541, 8.808, 23.723], [7.54, 6.002, 23.663], [4.014, 1.451, 20.083], [2.29, 4.71, 23.295], [7.539, 2.124, 22.197], [3.732, 7.172, 15.585], [6.95, 10.021, 16.705], [0.541, 2.123, 22.196], [5.79, 3.244, 21.901], [9.412, 9.812, 17.699], [7.477, 1.979, 20.063], [2.687, 4.13, 18.897], [5.793, 0.718, 21.714], [9.29, 4.709, 23.295], [0.538, 0.749, 23.667], [4.223, 9.719, 16.281], [6.744, 7.711, 14.506], [2.266, 0.506, 16.086], [7.356, 9.001, 12.268], [1.84, 2.872, 11.892], [8.481, 5.414, 14.017], [0.443, 8.954, 13.848], [0.662, 2.151, 19.921], [4.992, 4.53, 11.662], [2.414, 8.81, 12.706], [1.681, 0.404, 14.039], [7.008, 3.846, 14.47], [5.604, 0.523, 15.818], [7.835, 4.774, 19.011], [1.794, 5.983, 15.873], [5.179, 5.08, 13.537], [2.351, 7.322, 10.473], [8.651, 9.656, 14.497], [7.478, 8.377, 18.073], [2.307, 0.734, 12.028], [0.452, 6.628, 14.01], [7.182, 1.662, 15.378]]}, "notes_on_the_results": {"known_limit": "Where our DFT code holds a lanthanide's 4f shell in the core, it uses pslibrary's PAW files with an added f projector. That projector was set by agreement with VASP, so a repeat in VASP isn't wholly independent. "}, "run_times": ["melt and quench of 2 cells with the learned potential PET-MAD, 64 runs (165 atoms): 2,816 to 5,030 s each on 4 vCPUs (AMD EPYC, Intel Xeon).", "r²SCAN relaxation in our DFT code, 128 runs (165 atoms): 167 to 1,316 s each on 16 vCPUs (AMD EPYC, Intel Xeon).", "HSE06 single point in our DFT code, 4 runs (165 atoms): 504 to 948 s each on 16 vCPUs (AMD EPYC, Intel Xeon)."]}